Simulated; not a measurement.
{"formula": "Bi3AsTe6", "space_group": "R3m", "property": "effective masses", "method": {"name": "r²SCAN+rVV10 without spin–orbit coupling or phonons, as the bare bands' conductivity masses, averaged over each edge's carriers at 300 K", "program": "The DFT code and BoltzTraP2 26.3.1", "known_error": "In our tests on two lead chalcogenides, of whose gaps spin–orbit coupling takes much, masses without it were about four times the measured ones or more."}, "notes": ["A carrier's mass is the harmonic mean over directions.", "The distance to the next band is the least at one k-point, among the states within 0.1 eV of the edge.", "A density-of-states mass gives the effective density of states at 300 K, and can lie under the conductivity mass where a band isn't parabolic.", "The remaining notes are on the crystal's structure and ground state.", "Without spin–orbit coupling, the gap in r²SCAN+rVV10 of a compound of Pb, Bi or Po can be far wider than the real one, as it is in PbTe and Bi₂Te₃.", "With spin–orbit coupling a gap in r²SCAN+rVV10 is usually too narrow, so it needn't be nearer the real one than the gap without."], "caution": "Some of these results are doubtful; see the notes after them.", "values": {"electron_mass_mₑ": 0.34, "electron_masses_by_direction_mₑ": {"in the ab plane": 0.25, "along c": 1.3}, "electron_density_of_states_mass_mₑ": 0.3, "effective_density_of_conduction_states_at_300_K_per_cm3": 4.1e+18, "conduction_bottom_at": "Γ", "distance_to_the_next_conduction_band_eV": 0.29, "hole_mass_mₑ": 0.3, "hole_masses_by_direction_mₑ": {"in the ab plane": 0.25, "along c": 0.48}, "hole_density_of_states_mass_mₑ": 0.39, "effective_density_of_valence_states_at_300_K_per_cm3": 6.2e+18, "valence_top_at": "Γ", "distance_to_the_next_valence_band_eV": 0.11}, "structure": {"cell": {"a": 4.304, "c": 62.139}, "sites": [["Bi", "3a", 0, 0, 0], ["Bi", "3a", 0, 0, 0.1056], ["Bi", "3a", 0, 0, 0.506], ["As", "3a", 0, 0, 0.6049], ["Te", "3a", 0, 0, 0.2009], ["Te", "3a", 0, 0, 0.2998], ["Te", "3a", 0, 0, 0.4107], ["Te", "3a", 0, 0, 0.6952], ["Te", "3a", 0, 0, 0.8058], ["Te", "3a", 0, 0, 0.9148]], "relaxed_in": "r²SCAN+rVV10", "starting_structure": "a calculated one, made by putting other elements into a structure from the Materials Project or the Crystallography Open Database and relaxing it with the learned potential PET-OMat"}, "ground_state": {"method": "r²SCAN+rVV10", "program": "dft", "energy_above_hull_meV_per_atom": 21, "magnetic_order": "none"}, "notes_on_the_results": {"notes": ["Spin–orbit coupling, which is left out, takes much of HSE06's gap, so the real masses may be far from these, and even several times lighter.", "Spin–orbit coupling may invert these bands, which would make these masses false."]}, "run_times": {"this_property": ["r²SCAN+rVV10 single point with band energies (10 atoms, 100 k-points, bands at 24 k-points): 24 s on 4 vCPUs (AMD EPYC).", "r²SCAN+rVV10 single point with band energies, 5 runs (10 atoms, 100 k-points): from 18 s (bands at 98 k-points) to 41 s (bands at 254 k-points) on 16 vCPUs (AMD EPYC), summing to 2.6 min.", "BoltzTraP2, band interpolation and Boltzmann transport (10 atoms, 5 bands, 608 irreducible k-points): 12 s on 4 vCPUs (AMD EPYC).", "Together these used 44 vCPU-minutes."]}}